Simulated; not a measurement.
{"formula": "PdGa", "space_group": "P2_13", "property": "relaxed structure and ground state", "method": {"name": "BLYP", "program": "dft", "in_general": "The crystal is relaxed with density functional theory in a plane-wave PAW code, using BLYP, a GGA functional, with spin. DFT starts from a learned potential's guess (PET-MAD or PET-OMat) where that lies near the starting structure, and from the starting structure too where the guess goes far. A few collinear magnetic orders are tried wherever a moment survives, and the relaxation keeps the starting symmetry unless such an order lowers it. All this is at 0 K, for perfectly ordered crystals, without zero-point energy, spin–orbit coupling, a Hubbard U or long-range dispersion forces."}, "structure": {"cell": {"a": 5.097}, "sites": [["Pd", "4a", 0.3692, 0.3692, 0.3692], ["Ga", "4a", 0.6612, 0.6612, 0.6612]], "relaxed_in": "BLYP", "starting_structure": "a measured one from the Crystallography Open Database", "before_relaxation": {"space_group": "P2_13", "cell": {"a": 4.897}, "sites": [["Pd", "4a", 0.3576, 0.3576, 0.3576], ["Ga", "4a", 0.657, 0.657, 0.657]]}}, "values": {"volume_Å3_per_atom": 16.55, "density_g_per_cm3": 8.84, "formation_energy_eV_per_atom": -0.515, "band_gap_eV": 0.0, "magnetic_order": "none"}, "measured": ["Measured at 295 K: a = 4.897 Å (Armbrüster et al., Zeitschrift für Kristallographie - New Crystal Structures 225, 617, 2010; COD 8103055). The relaxed volume is 12.8% larger. In the measured cell, the relaxed fractional coordinates put every atom within 0.10 Å of its measured place."], "notes_on_the_results": {"notes": ["Relaxed PdGa: space group P2_13, 8 atoms in the primitive cell, 16.55 Å³ per atom, 8.84 g/cm³", "Neighbours: Pd has 7 Ga (1 at 2.58, 3 at 2.62 and 3 at 2.91 Å) and 6 Pd at 3.12 Å. Ga has 7 Pd (1 at 2.58, 3 at 2.62 and 3 at 2.91 Å) and 6 Ga at 3.16 Å.", "Formation energy: −0.515 eV per atom, from fcc Pd (space group Fm-3m, ferromagnetic in BLYP, unlike the real metal) and α-Ga (space group Cmce).", "Magnetism: no moments. No lower state came from starting with parallel spins.", "Band gap (BLYP): none, so it is a metal. The density of states at the Fermi level, averaged over about 0.1 eV, is 0.31 per eV per atom."]}, "run_times": {"this_calculation": ["BLYP single point, 5 runs (8 atoms): from 3 s (250 k-points, light settings) to 11 s (250 k-points, spin-polarised, light settings) on 4 vCPUs (AMD EPYC), summing to 36 s.", "BLYP relaxation (8 atoms, 432 k-points, 7 steps): 35 s on 4 vCPUs (AMD EPYC).", "BLYP single point with band energies (8 atoms, 432 k-points, bands at 100 k-points): 19 s on 4 vCPUs (AMD EPYC).", "Together these used 6.0 vCPU-minutes."]}}